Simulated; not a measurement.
{"formula": "LaNiTeO6", "space_group": "C2", "property": "lattice thermal conductivity", "of": {"temperature_K": 600}, "method": {"name": "the phonons' Boltzmann equation with three-phonon, four-phonon and isotope scattering but none by spins, and wave-like tunnelling between branches, on forces from r²SCAN+U", "program": "The DFT code, phono3py 4.13 and FourPhonon 1.3, with our own scripts for the force constants", "known_error": "In our test of r²SCAN near 300 K on 44 crystals that are bonded in three dimensions, it lay typically 13% above single crystals' measured values and 50% above polycrystals', and one in ten was off by a factor of 2. None of those was a metal or a magnet, or held hydrogen."}, "notes": ["The crystal is taken as perfectly ordered, and any mixing of its elements on one kind of site, as in a solid solution, would usually lower the conductivity, and greatly if their masses differ widely.", "The conductivity is a mean over directions, for the perfect lattice as it is at 0 K, whether or not that survives to this temperature.", "The force constants were fitted to the forces in 158 randomly displaced supercells, with Born charges found by perturbation theory with PBEsol+U, on the crystal as relaxed in that, with a U of 6.2 eV on Ni.", "The forces are those of the ferromagnetic state that was calculated, at 0 K. Heat that the spins carry is left out, and so is their scattering of phonons. That scattering would lower the lattice's part, above all where the spins are disordered. In our test at 300 K, MnF₂, MnO and MnTe, and NiO and Fe₂O₃ with a U, came out at 0.7 to 1.4 times their measured conductivities, but Cr₂O₃ at 3.4 times.", "The strongest bonds set the cubic forces' share, which says little of a loosely held atom.", "The carriers' medians are weighted by the heat that each mode carries, and that of the free path needn't be the product of the other two. These medians follow whichever modes still carry the heat, so more scattering can raise them.", "Branches are counted from the lowest at each wavevector.", "The phonons' mesh has 810 wavevectors, and a listed mode's share of the heat is that of all its equivalent wavevectors together. The modes nearest Γ also stand for the longer waves that the mesh misses, so their shares, and those of the lowest frequencies, depend on the mesh.", "Tunnelling between branches is in the conductivity, and is left out of the shares of the heat and of the medians.", "An element's sites are numbered in the order in which the structure lists them.", "The heat capacity and the diffusivity too are the vibrations' alone.", "Wavevectors q are in the reciprocal axes of the conventional cell. After ≡ comes the shortest equivalent one.", "The values leave out spin–orbit coupling.", "The remaining notes are on the crystal's structure and ground state.", "In our tests on oxides, the gap in r²SCAN with a U missed measured ones by 0.5 eV on average, and was about as often too wide as too narrow.", "r²SCAN+U can choose the wrong magnetic order, or give one to a crystal that really has none."], "caution": "The crystal's structure or ground state is in some doubt; see the notes after the results.", "values": {"conductivity_W_per_m_K": 3.2, "conductivity_by_axis_W_per_m_K": {"a": 3.3, "b": 3.3, "c": 3.1}, "isotopically_pure_conductivity_W_per_m_K": 3.2, "conductivity_in_100_nm_grains_W_per_m_K": 2.7, "conductivity_by_axis_within_one_100_nm_grain_W_per_m_K": {"a": 2.8, "b": 2.8, "c": 2.5}, "frequency_below_which_heat_is_carried_in_100_nm_grains_cm-1": {"50%": 73, "90%": 286}, "percent_of_heat_by_the_lowest_three_branches_in_100_nm_grains": 74, "lattice_thermal_diffusivity_mm2_per_s": 1.1, "isochoric_heat_capacity_MJ_per_m3_K": 2.9, "heat_carriers": {"median_free_path_nm": 11, "median_speed_km_per_s": 3.0, "median_lifetime_ps": 3.8, "percent_of_heat_capacity_that_carries_half_the_heat": 1.3}, "frequency_below_which_heat_is_carried_cm-1": {"50%": 64, "90%": 237}, "percent_of_heat_by_frequency_cm-1": {"0 to 50": 27, "50 to 100": 49, "100 to 150": 7, "150 to 200": 4, "200 to 250": 2, "250 to 300": 2, "300 to 350": 3, "over 350": 5}, "percent_of_heat_by_branch": {"1": 24, "2": 27, "3": 27, "4": 3, "5": 2, "6": 3, "7 to 27": 14}, "modes_that_carry_the_most_heat": [{"branch": 3, "at": "q = (0, 1/5, 0)", "equivalent_wavevectors": 2, "frequency_cm-1": 50, "speed_km_per_s": 6.3, "lifetime_ps": 17, "percent_of_heat": 4.1}, {"branch": 3, "at": "q = (0, 0, 1/9)", "equivalent_wavevectors": 2, "frequency_cm-1": 39, "speed_km_per_s": 5.4, "lifetime_ps": 23, "percent_of_heat": 3.6}, {"branch": 3, "at": "q = (1/9, 1/5, 0)", "equivalent_wavevectors": 4, "frequency_cm-1": 64, "speed_km_per_s": 5.9, "lifetime_ps": 7.7, "percent_of_heat": 2.6}, {"branch": 3, "at": "q = (1/9, 0, 0)", "equivalent_wavevectors": 2, "frequency_cm-1": 45, "speed_km_per_s": 6.2, "lifetime_ps": 13, "percent_of_heat": 2.6}, {"branch": 2, "at": "q = (0, 1/5, 1/9)", "equivalent_wavevectors": 4, "frequency_cm-1": 34, "speed_km_per_s": 3.7, "lifetime_ps": 14, "percent_of_heat": 1.8}, {"branch": 3, "at": "q = (0, 1/5, 1/9)", "equivalent_wavevectors": 4, "frequency_cm-1": 62, "speed_km_per_s": 5.8, "lifetime_ps": 4.9, "percent_of_heat": 1.6}, {"branch": 2, "at": "q = (1/9, 0, 1/9)", "equivalent_wavevectors": 2, "frequency_cm-1": 29, "speed_km_per_s": 3.2, "lifetime_ps": 28, "percent_of_heat": 1.2}, {"branch": 2, "at": "q = (1/9, 1/5, 0)", "equivalent_wavevectors": 4, "frequency_cm-1": 38, "speed_km_per_s": 4.0, "lifetime_ps": 7.8, "percent_of_heat": 1.2}], "heat_capacity_weighted_anharmonic_linewidth_percent_of_frequency": 3.3, "cubic_forces_at_classical_thermal_displacements_percent_of_harmonic": 20, "four_phonon_percent_of_heat_carrying_phonons_scattering": 8, "tunnelling_percent_of_conductivity": 12}, "structure": {"cell": {"a": 5.211, "b": 8.67, "c": 5.25, "beta": 91.53}, "sites": [["La", "2a", 0, 0, 0], ["Ni", "2b", 0, 0.6725, 0.5], ["Te", "2b", 0, 0.336, 0.5], ["O", "4c", 0.1257, 0.509, 0.7034], ["O", "4c", 0.1738, 0.1968, 0.7231], ["O", "4c", 0.1887, 0.8226, 0.6947]], "relaxed_in": "r²SCAN+U (U = 2.4 eV on Ni)", "starting_structure": "a calculated one from the Alexandria database"}, "ground_state": {"method": "r²SCAN+U", "program": "dft", "energy_above_hull_meV_per_atom": 0, "magnetic_order": "ferromagnetic", "kind_of_order_is_decided_in_this_method": false}, "notes_on_the_results": {"notes": ["The conductivity would be 8% higher without four-phonon scattering, and 1% higher in the relaxation-time approximation.", "Our own correction for the longest sound waves, which phono3py's mesh samples poorly, gives 11% of the conductivity.", "The grains' walls are taken to scatter every phonon. The conductivity in grains includes 0.37 W/(m K) of tunnelling, which was calculated again with the walls' scattering added to the modes' widths. The values by axis within one grain include tunnelling.", "Tunnelling isn't calculated again for the mean values without four-phonon scattering and with one isotope of each element, but is held at 0.37 W/(m K).", "By the fitted force constants, the lowest optical mode at Γ is 118 cm⁻¹, moving the atoms mostly along a, with 63% of its kinetic energy on La, 19% on O (11% on O2) and 13% on Te; and the lowest mode of the waves that double the cell, at q = (1, 0, 1/2) ≡ (0, 1, 1/2), is 11 cm⁻¹, with 47% of its kinetic energy on La, 24% on O (15% on O2) and 21% on Te. Under 40 cm⁻¹ the fit can be off by tens of cm⁻¹, and can hide a weak instability. A mode can be low because its atoms are heavy, so these shares needn't show which atom is held most loosely.", "A separate calculation of its harmonic spectrum, by frozen waves, found no imaginary mode at its own wavevectors.", "The remaining notes are on the crystal's structure and ground state.", "The magnetic order is undecided, since the lowest states are too close to rank with confidence.", "The gap depends on the order: in r²SCAN+U and on the same k-points, another state, with opposed spins and no net moment, has a gap that is 0.11 eV wider."]}, "run_times": {"this_property": ["Drawing of randomly displaced supercells: 1 s on 4 vCPUs (Intel Xeon).", "r²SCAN+U single point, 162 runs (spin-polarised): from 13 s (27 atoms, 24 k-points) to 58 s (45 atoms, 16 k-points) on 16 vCPUs (AMD EPYC), summing to 68 min.", "PBEsol+U single point, 5 runs (9 atoms, spin-polarised): from 8 s (45 k-points, light settings) to 33 s (384 k-points) on 4 vCPUs (AMD EPYC), summing to 79 s.", "PBEsol+U search for the lowest filling of the orbitals, 2 runs (9 atoms, 3×3×3 k-mesh, spin-polarised, light settings): 6 to 24 s each on 4 vCPUs (AMD EPYC).", "PBEsol+U relaxation, 2 runs (9 atoms, spin-polarised): 16 s (300 k-points, 2 steps) and 19 s (180 k-points, 8 steps) on 16 vCPUs (AMD EPYC).", "PBEsol+U single point with band energies (9 atoms, 300 k-points, bands at 301 k-points, spin-polarised): 27 s on 16 vCPUs (AMD EPYC).", "PBEsol+U single point with band energies, 2 runs (9 atoms, 300 k-points, spin-polarised): 23 s (bands at 15 k-points) and 36 s (bands at 39 k-points) on 4 vCPUs (AMD EPYC).", "PBEsol+U DFPT permittivity and Born charges with their ground state (9 atoms, 300 k-points, further k-points of its own for the field's response, spin-polarised): 56 s on 16 vCPUs (AMD EPYC).", "phono3py and FourPhonon, phonon Boltzmann transport with three-phonon scattering and randomly sampled four-phonon processes, after a fit of force constants to given forces (9 atoms, 810 three-phonon q-points): 4.8 min on 16 vCPUs (AMD EPYC).", "Together these used 20 vCPU-hours."]}}